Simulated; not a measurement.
{"material": "amorphous Fe₆₀Co₂₀B₁₄Si₆", "nominal_atomic_percent": {"B": 14.0, "Co": 20.0, "Fe": 60.0, "Si": 6.0}, "how_its_cells_were_made": "The learned potential PET-OMat-S 1.0 cooled 4 melts of about 100 atoms (starting temperature 2500 to 2800 K) at 68 to 76 K/ps, with its pressure corrected to DFT's, to 45% of their starting temperature, and then to 300 K in a few ps. VASP, in r²SCAN at one k-point, with collinear spin from a ferromagnetic start, then relaxed each glass's atoms and volume at 0 K. So fast a quench leaves more disorder than a real glass has, and the composition may really crystallise or unmix.", "cell": "Number 2 of 4. One cell's values scatter about the glass's.", "atoms_in_the_cell": {"B": 14, "Co": 20, "Fe": 60, "Si": 6}, "structure": {"method": "A learned potential's quench, relaxed in r²SCAN by VASP.", "cubic_cell_side_angstrom": 10.267, "positions_angstrom": {"B": [[2.1, 5.4, 5.76], [8.11, 3.35, 7.94], [5.2, 1.43, 7.76], [3.8, 4.07, 2.28], [8.43, 5.89, 6.46], [5.61, 5.78, 7.68], [3.01, 7.03, 3.28], [10.08, 0.42, 6.72], [0.25, 8.29, 4.84], [7.32, 9.06, 7.96], [4.97, 4.03, 5.29], [3.52, 8.89, 9.75], [3.22, 8.73, 3.86], [0.58, 6.36, 9.32]], "Co": [[0.47, 8.74, 6.75], [4.95, 2.79, 9.33], [0.85, 4.5, 10.19], [1.72, 1.96, 0.21], [9.77, 0.74, 10.18], [7.82, 3.21, 2.35], [7.45, 5.32, 8.09], [2.12, 9.83, 5.23], [6.89, 7.42, 9.14], [0.96, 4.08, 4.61], [3.62, 4.82, 8.35], [4.34, 7.26, 8.2], [0.47, 0.73, 2.28], [9.68, 5.12, 8.24], [6.53, 8.85, 4.69], [2.65, 8.95, 7.9], [5.94, 1.87, 2.88], [0.48, 8.42, 9.17], [6.61, 5.42, 5.66], [0.87, 2.09, 6.42]], "Fe": [[1.32, 4.32, 7.31], [9.63, 2.54, 3.83], [5.61, 3.71, 1.2], [4.28, 8.84, 6.08], [6.45, 7.59, 6.7], [8.94, 7.49, 7.83], [8.79, 9.11, 3.4], [7.21, 3.21, 4.88], [8.85, 6.39, 10.23], [5.55, 5.36, 9.76], [2.74, 6.63, 9.85], [5.34, 1.98, 5.62], [4.75, 7.0, 4.52], [1.74, 3.15, 2.35], [6.35, 0.1, 6.57], [7.16, 1.56, 8.62], [9.29, 3.9, 6.22], [0.84, 6.32, 3.73], [4.75, 0.14, 4.16], [1.79, 6.68, 7.63], [4.14, 5.7, 6.29], [3.88, 1.92, 1.38], [4.66, 6.05, 1.92], [7.32, 5.41, 1.61], [3.82, 2.68, 3.85], [7.12, 7.82, 1.25], [2.32, 7.45, 5.31], [7.25, 9.75, 10.07], [1.75, 9.78, 0.4], [10.01, 2.68, 8.68], [4.74, 9.96, 0.9], [5.95, 3.59, 7.34], [0.73, 7.1, 1.01], [8.6, 7.3, 5.03], [1.07, 8.66, 2.96], [3.12, 3.36, 6.03], [0.14, 6.21, 6.0], [7.55, 0.86, 4.34], [1.23, 0.54, 8.28], [8.41, 0.96, 1.91], [7.9, 3.65, 10.05], [3.47, 0.92, 6.7], [4.89, 8.41, 2.7], [3.65, 0.79, 9.28], [9.47, 8.98, 1.03], [8.62, 5.07, 4.09], [2.95, 8.13, 1.51], [5.28, 9.48, 8.51], [9.04, 10.07, 8.33], [6.84, 6.87, 3.48], [3.26, 5.1, 4.06], [3.27, 4.11, 0.27], [5.03, 7.68, 0.19], [5.78, 4.53, 3.45], [10.15, 0.29, 4.67], [2.74, 0.28, 2.69], [2.22, 5.52, 1.91], [8.45, 1.7, 6.49], [8.49, 9.37, 6.08], [9.96, 4.8, 2.03]], "Si": [[2.52, 2.68, 8.41], [9.92, 2.69, 1.11], [9.06, 6.96, 2.44], [6.63, 9.86, 2.51], [1.78, 1.76, 4.37], [6.31, 1.53, 0.57]]}}, "density": {"method": "The volume that VASP's r²SCAN gave after the learned potential's quench.", "known_error": "Against 31 measured amorphous metals it was 3% high on average, and its root-mean-square error in a change was 9%.", "g_per_cm3": 7.44}}